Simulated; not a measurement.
{"formula": "SrLaCu2As2", "space_group": "P-3m1", "property": "relaxed structure and formation energy", "method": {"name": "r²SCAN", "program": "dft", "known_error": "On compounds other than oxides and halides in our tests, it missed measured formation enthalpies by 0.06 eV per atom and volumes by 1.6% on average. Its competing phases and elements may have used any of our builds. Put on one zero, their energies agreed within 0.13 meV per atom in nine of ten, but about one magnetic run in fifty ended in another state."}, "notes": ["A learned potential took the relaxation's first steps, and DFT finished it. No distortion of lower symmetry was looked for, except any that an order of spins or orbitals brings, so the crystal may be unstable against one.", "The hull is built from a list of measured and predicted phases of these elements, in the same method. Most of those were relaxed by a learned potential and then loosely by DFT, which in a few left the potential's cell as it was.", "In our tests the cohesive energies of 22 transition metals missed by 0.4 eV per atom on average, and a compound carries its elements' errors in proportion.", "The states at the Fermi level are averaged over about 0.1 eV.", "Our list of phases has no other structure of this formula, so none was compared."], "structure": {"cell": {"a": 4.19, "c": 8.642}, "sites": [["Sr", "1a", 0, 0, 0], ["La", "1b", 0, 0, 0.5], ["Cu", "2d", "1/3", "2/3", 0.2678], ["As", "2d", "1/3", "2/3", 0.7482]], "relaxed_in": "r²SCAN", "before_relaxation": {"source": "a calculated one from the Alexandria database", "space_group": "P-3m1", "cell": {"a": 4.229, "c": 8.615}, "sites": [["Sr", "1a", 0, 0, 0], ["La", "1b", 0, 0, 0.5], ["Cu", "2d", "1/3", "2/3", 0.2683], ["As", "2d", "1/3", "2/3", 0.7462]]}}, "values": {"formation_energy_eV_per_atom": -1.006, "energy_above_hull_meV_per_atom": 78, "cohesive_energy_eV_per_atom": 4.22, "band_gap_eV": 0.0, "states_at_fermi_level_per_eV_per_atom": 0.37, "unenhanced_sommerfeld_coefficient_mJ_per_K2_per_mol_of_atoms": 0.88, "density_g_per_cm3": 6.36, "volume_Å3_per_atom": 21.9, "magnetic_order": "none", "dimensions_of_bonding": 3, "is_polar": false, "nearest_neighbours_Å": {"Cu–As": 2.42, "La–Cu": 3.14, "Sr–As": 3.25}, "neighbours": {"Sr": "6 As at 3.25 Å [SrAs₆ octahedron, angles 80 to 100°]", "La": "6 Cu at 3.14 Å and 6 As at 3.23 Å [LaAs₆ octahedron, angles 81 to 99°]", "Cu": "3 As at 2.42 Å and 3 La at 3.14 Å [CuAs₃ trigonal plane]", "As": "3 Cu at 2.42 Å, 3 La at 3.23 Å and 3 Sr at 3.25 Å"}, "shortest_distances_of_other_pairs_Å": {"Sr–Cu": 3.35}, "lowest_mixture_of_other_formulas": [{"formula": "SrCuAs", "space_group": "P6_3/mmc", "share_of_atoms": 0.5, "formation_energy_eV_per_atom": -0.944, "structure_is_from": "the Materials Project"}, {"formula": "LaAs", "space_group": "Fm-3m", "share_of_atoms": 0.333, "formation_energy_eV_per_atom": -1.838, "structure_is_from": "the Materials Project"}, {"formula": "Cu", "share_of_atoms": 0.167}], "energy_above_that_mixture_meV_per_atom": 78}, "notes_on_the_results": {"notes": ["Through its 6 As, Sr shares faces with 2 La, edges with 6 Sr and 6 Cu, and corners with 12 La and 6 Cu. Through its 6 As, La shares faces with 2 Sr, edges with 6 La and 6 Cu, and corners with 12 Sr and 6 Cu. Through its 3 As, Cu shares edges with 3 Sr and 3 La, and corners with 3 Sr, 3 La and 6 Cu (Cu–As–Cu 120°).", "The formation energy is relative to fcc Sr (ferromagnetic in r²SCAN, unlike the real metal; the moments lower that metal by about 8 meV per Sr atom), double hcp La, fcc Cu and black As (not its usual form).", "No lower state came from starting with parallel or opposed spins."]}, "run_times": {"relaxation_and_ground_state": ["The learned potential PET-MAD, first guess at the structure, which DFT may not use (6 atoms): 15 s on 4 vCPUs (AMD EPYC).", "r²SCAN single point, 8 runs: from 7 s (6 atoms, 400 k-points, light settings) to 22 s (12 atoms, 150 k-points, spin-polarised, light settings) on 4 vCPUs (AMD EPYC), summing to 96 s.", "r²SCAN single point, 2 runs (12 atoms, 200 k-points, spin-polarised, light settings): 23 to 30 s each on 16 vCPUs (Intel Xeon).", "r²SCAN relaxation (6 atoms, 375 k-points, 5 steps): 14 s on 4 vCPUs (AMD EPYC).", "r²SCAN single point with band energies (6 atoms, 450 k-points, bands at 212 k-points): 17 s on 4 vCPUs (AMD EPYC).", "Together these used 24 vCPU-minutes."]}}